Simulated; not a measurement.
{"formula": "Ta8W2Mo", "space_group": "C2/m", "property": "optical response and colour of a metal", "method": {"name": "r²SCAN", "program": "dft", "known_error": "In our tests on 21 metals, its reflectance near 633 nm missed the measured one by 4 percentage points in the median, but by 19 to 28 in copper, TiN and AuAl₂, and in an earlier test by 38 in VN."}, "notes": ["The spectrum is that of independent particles, without local fields or spin–orbit coupling. The free electrons' damping isn't calculated, but taken as 0.1 eV. The transitions between bands are smeared by 0.1 eV, and their lifetimes, which would smooth peaks and dips, are left out.", "A reflectance is a flat surface's at normal incidence, and the colour is that of its mirror reflection in daylight. They and ε are means over polarisations. The film is free-standing and has that mean ε, and the sunlight is AM1.5G. The sphere is far smaller than the wavelength, and a value for a range is a mean over photon energy.", "The lowest plasmon is taken as the first energy at which ε₁ rises through zero with an ε₂ under 2, or under 5 if that zero is sharp. The strongest peak of energy loss can lie far higher. Over 8 eV ε₁ often grazes zero, so the plasmon can be many eV wide, and another zero could have counted. Its energy hasn't been tested against measurement."], "structure": {"cell": {"a": 13.386, "b": 4.634, "c": 7.085, "beta": 119.74}, "sites": [["Ta", "4i", 0.0941, 0, 0.452], ["Ta", "4i", 0.18, 0, 0.9192], ["Ta", "4i", 0.3636, 0, 0.8137], ["Ta", "4i", 0.4494, 0, 0.275], ["W", "4i", 0.2749, 0, 0.3651], ["Mo", "2a", 0, 0, 0]], "relaxed_in": "r²SCAN", "starting_structure": "a calculated one from the Alexandria database"}, "values": {"unscreened_plasma_energy_of_free_electrons_eV": 5.73, "least_unscreened_plasma_energy_over_polarisations_eV": 5.53, "polarisation_of_plasmon_and_onset": "none, as they are those of the mean ε", "lowest_plasmon_eV": 23.17, "interband_onset_eV": null, "reflectance_percent": {"450 nm": 49, "550 nm": 51, "633 nm": 52, "650 nm": 52}, "permittivity_at_633_nm": {"ε1": -0.04, "ε2": 18}, "interband_ε2": {"0.5 eV": 97, "0.75 eV": 59, "1 eV": 36, "1.25 eV": 20, "1.5 eV": 15, "2 eV": 18, "3 eV": 18, "5 eV": 17}, "plasmonic_quality_−ε1/ε2_at_633_nm": 0.0, "colour_CIELAB": {"L*": 77, "a*": 0, "b*": 2, "C*": 2}, "sunlight_absorbed_by_an_opaque_piece_percent": 35, "daylight_through_a_10_nm_film_percent": 24, "width_of_hyperbolic_range_eV": 0.0, "absorption_of_a_small_sphere_in_water_um2_per_um3": {"400 to 700 nm": 14, "700 to 1350 nm": 5.2}, "mean_interband_ε2_from_800_to_2500_nm": 40}, "ground_state": {"method": "r²SCAN", "program": "dft", "energy_above_hull_meV_per_atom": 8, "magnetic_order": "none"}, "notes_on_the_results": {"notes": ["The free electrons' plasma energy is 5.73 eV (6.1 at 56° from c, 5.6 along b and 5.5 at 26° from a). The mean ε₁ first rises through zero at 1.97 eV, but with an ε₂ of 18 that is too damped to count as a plasmon. The lowest zero that is sharp, or has little loss, is the plasmon at 23.17 eV.", "Up to 8 eV, the mean ε₂ of the transitions between bands has local peaks of 18 at 2.1 eV and 19 at 5.5 eV. It is already over 1 at 0.3 eV, the lowest energy that is looked at, so no onset is given. A clear window, in which it stays under 1 just above the plasmon, is looked for only where the plasmon lies under 5 eV.", "At 633 nm, by axis, ε is −1.4 + 19i at 14° from a, 0.32 + 17i along b and 1.0 + 18i at 44° from c. Depending on the polarisation, the reflectance runs from 51 to 54%, a contrast of 4 points by the unrounded values.", "The absorption of a small sphere of it in water has no strong, clear peak between 0.5 and 5 eV, but rises to 28 μm² per μm³ by 5 eV. The sphere's plasmon needs ε₁ near −3.5 and a small ε₂.", "From 1.86 eV to 2.19 eV, ε₁ is negative for one polarisation and positive for another, and that is the widest of several such stretches. But to count as hyperbolic it has to be larger in size than ε₂ in both, and no such range is 0.05 eV wide. Within that stretch it comes nearest at 1.99 eV, where ε is −1.1 + 19i at 15° from a and 1.1 + 18i at 45° from c."]}, "run_times": {"this_property": ["r²SCAN single point with independent-particle optics (11 atoms, 320 k-points, 80-point k-mesh for the optics, 187 bands, k·p interpolation between the k-points): 70 s on 16 vCPUs (AMD EPYC)."]}}